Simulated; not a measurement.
{"formula": "Ag3TiF8", "space_group": "C222", "property": "magnetic moments under pressure", "method": {"name": "r²SCAN, from cells of slightly less and more volume with the shape and atoms relaxed, at 0 K", "program": "dft", "known_error": "In our tests of r²SCAN on three strongly magnetic metals, the net moment's fall with pressure was within 12% of the measured one in two of them, but three times too small in YFe₂, and in 29 crystals whose d ln m/d ln V was 1 or more, another meta-GGA found no magnetic order in half, and typically differed by a factor of two in the rest."}, "notes": ["The remaining notes are on the crystal's structure and ground state.", "Without a U, r²SCAN can turn an insulating oxide or halide with moments into a metal.", "r²SCAN can give a metal moments that are too large, or that the real one lacks, and can choose the wrong order."], "caution": "Some of these results are doubtful; see the notes after them.", "structure": {"cell": {"a": 5.474, "b": 11.007, "c": 6.851}, "sites": [["Ag", "2a", 0, 0, 0], ["Ag", "4k", 0.25, 0.25, 0.7582], ["Ti", "2d", 0, 0, 0.5], ["F", "4g", 0, 0.1952, 0], ["F", "4h", 0, 0.1745, 0.5], ["F", "8l", 0.235, 0.0158, 0.6943]], "relaxed_in": "r²SCAN", "starting_structure": "a calculated one from the Alexandria database"}, "values": {"log_moment_slope_with_log_volume": -0.04, "hydrostatic_bulk_modulus_GPa": 24.7}, "ground_state": {"method": "r²SCAN", "program": "dft", "energy_above_hull_meV_per_atom": 73, "magnetic_order": "ferromagnetic", "kind_of_order_is_decided_in_this_method": false}, "notes_on_the_results": {"notes": ["With 2% less and more volume (steps of 0.02 in ln V), and the shape and atoms relaxed, in the same magnetic order, the pressure changes by +0.55 and −0.44 GPa, which is a bulk modulus of 24.7 GPa. Each 1% of volume changes a by 0.79%, b by 0.23% and c by −0.02%.", "The integral of the spin density's size, which is 0.09 μB per atom, changes by +0.03% when squeezed and by −0.12% when stretched, so d ln m/d ln V is −0.04. The net moment doesn't change.", "In this method a strain lowers the structure's energy, so it is mechanically unstable, and these results are for it with its symmetry kept.", "The remaining notes are on the crystal's structure and ground state.", "The magnetic order is undecided, since the lowest states are too close to rank with confidence.", "The ground state's Fermi level lies about 0.4 eV below a gap of about 1.9 eV, with 1 hole between them for every 12 atoms."]}, "run_times": {"this_property": ["r²SCAN relaxation in a fixed cell, 8 runs (12 atoms, 480 k-points, spin-polarised): from 46 s (2 steps) to 90 s (5 steps) on 16 vCPUs (AMD EPYC), summing to 9.2 min."]}}